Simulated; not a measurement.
{"material": "amorphous SiO₂/largely crystalline HfO₂ with an oxide layer of 50% B and 50% Y", "family": "dipole layers between amorphous silica and largely crystalline hafnia", "design": {"dopant": "B", "codopant": "Y", "share": 50}, "added_cations_1e14_per_cm2": {"B": 3.63, "Y": 3.63}, "method": "Learned potentials made this structure. NEP89 quenched the two films, and PET-MAD relaxed them, and then, with every mass set to 25 u, melted the middle of the stack at 5000 K, held it at 3200 K for 4.5 ps, cooled it to 1400 K in 9 ps and then to 100 K, and relaxed it. r²SCAN at 500 eV (PAW, Γ point, dipole correction) then relaxed it for up to 12 steps, towards 0.12 eV/Å. Atoms tagged 0 stayed where the potentials put them, and those tagged 2 moved as one body. The undoped stacks' and crystalline oxides' values were calculated beforehand in the DFT code, with the same PAW files. A threshold shift is the vacuum step of a blank, which is the same stack with a layer of HfO₂, less this stack's.", "check_against_measurements": "This method missed its check: for six elements, differences between mean shifts were 0.32 V off, where 0.25 was allowed and predicting no change gives 0.44. That supports a large change's direction, and not its size. The other quantities are unchecked. No measured shift was compared for B. Measured with Y alone, in other stacks: −0.14 V for 0.1 nm of its oxide, and −0.22 V for 0.7 nm (Zheng et al., IEEE Transactions on Electron Devices, 2022).", "limits": "There is no silicon channel, gate metal or fixed charge, and the layer was put at the interface by hand. The potentials have no explicit long-range electrostatics. PET-MAD's energies favour large dipoles more than r²SCAN's do, so it probably exaggerates differences between layers. The slab's free faces can set its gap. The melt's height is fixed by an assumed volume for each oxide, which the added thickness mostly repeats.", "note": "This is one small glass. Its step scatters from glass to glass by 0.6 to 1.2 V, depending on the layer, so only the mean of many is a prediction. A state's shares are as the DFT code divides it among the atoms, and another division would give other shares.", "zero_of_the_shifts": "The blank only adds HfO₂ to HfO₂, which should shift nothing, yet its vacuum step lies 0.26 ± 0.05 V from that of the stack with no layer, for an unknown cause. So the zero of these shifts is unsure by about that much, and those from the blank were mostly more negative than the measured ones. This layer's mean shift is negative from the blank and positive from the stack with no layer, so the calculation doesn't show which way it moves a threshold.", "threshold_shift_of_all_cells_V": {"mean": -0.194, "standard_error": 0.08, "cells": 128, "mean_from_the_stack_with_no_layer": 0.071}, "r2SCAN": {"vacuum_step_hafnia_less_silica_eV": -1.016, "slab_gap_eV": 3.963, "highest_filled_state_shares": {"O": 0.96, "Si": 0.0, "Hf": 0.04, "B": 0.0, "Y": 0.0}, "lowest_empty_state_shares": {"O": 0.43, "Si": 0.0, "Hf": 0.55, "B": 0.0, "Y": 0.01}, "threshold_shift_V": -0.38, "largest_force_left_eV_per_angstrom": 0.037, "dopants": {"B": {"effective_coordination_number": 2.96, "oxygen_bond_angstrom": 1.374, "share_of_its_oxygens_on_Si": 0.45, "share_of_its_oxygens_on_Hf": 0.36}, "Y": {"effective_coordination_number": 4.87, "oxygen_bond_angstrom": 2.252, "share_of_its_oxygens_on_Si": 0.17, "share_of_its_oxygens_on_Hf": 0.78}}, "Si_O_Si_bridges": 44, "oxygens_on_one_Si": 9, "O_O_bonds": 0}, "structure_from_the_learned_potentials": {"cell_angstrom": [10.5, 10.5, 29.0], "elements": "O O Si O Si O O O O O Si Si O O O O O O O Si O O Si O O O O O Si O O O O Si O Si O Si O O Si O O O Si O O O Si O Si Si Si Si Si O O O O O O O O O Si Si Si Si O Si O Si O O O Hf O O O O O O O Hf Hf O O O O O Hf Hf O O O O O O Hf Hf O O Hf O Hf O O Hf Hf O Hf Hf O O Hf O Hf O O Hf O O O O O O Hf O Hf O O Hf O O O Hf O Hf Hf O O Hf Hf O O O O B O Y O O B O Y O Y Y O B B O O O", "tags": "11101100100001111100010011001010101110101001101101000000001100000111111121221212111222211121221111211111122112211222122221212222112211121122211211111111111111111111", "positions_angstrom": [[1.05, 4.288, 11.76], [10.295, 4.103, 9.592], [2.259, 0.568, 9.607], [2.556, 7.418, 8.826], [10.149, 3.477, 11.137], [5.31, 1.975, 14.802], [2.048, 0.667, 8.0], [3.734, 3.728, 6.066], [1.822, 9.549, 9.897], [0.396, 8.59, 7.782], [4.088, 7.032, 8.476], [5.14, 9.681, 6.947], [4.251, 5.845, 7.389], [3.772, 0.985, 10.048], [6.382, 8.902, 10.315], [6.805, 3.262, 12.802], [0.14, 7.691, 10.234], [1.766, 6.774, 11.931], [7.866, 5.01, 7.677], [4.957, 4.532, 6.75], [5.914, 10.472, 8.149], [8.219, 0.01, 9.451], [1.022, 4.642, 8.64], [4.654, 8.32, 7.686], [6.374, 1.521, 10.531], [7.24, 9.152, 12.824], [7.579, 8.41, 7.978], [7.849, 2.363, 8.416], [5.286, 3.016, 13.537], [9.134, 9.117, 5.905], [4.686, 4.13, 17.169], [1.551, 3.405, 7.728], [7.121, 4.184, 10.084], [1.189, 8.236, 9.13], [9.652, 7.181, 12.582], [0.474, 7.736, 11.839], [4.989, 7.745, 12.176], [7.139, 3.821, 8.496], [3.758, 5.3, 11.718], [9.204, 5.132, 5.534], [2.17, 5.331, 11.29], [6.347, 9.361, 5.872], [3.873, 10.435, 6.274], [2.179, 5.136, 9.659], [5.938, 9.034, 11.871], [7.524, 7.031, 5.791], [6.411, 5.685, 11.926], [1.294, 1.528, 10.544], [2.306, 0.413, 6.416], [4.488, 2.381, 12.252], [7.704, 5.474, 6.128], [7.001, 9.549, 8.972], [0.225, 5.644, 5.922], [2.143, 3.384, 6.186], [7.676, 8.526, 6.352], [5.615, 3.677, 7.967], [6.231, 4.824, 5.722], [2.024, 1.841, 5.682], [4.922, 6.605, 9.794], [8.962, 2.251, 10.734], [0.423, 7.21, 5.466], [0.58, 5.734, 7.515], [1.295, 9.807, 5.75], [1.266, 4.502, 5.357], [0.193, 8.676, 6.19], [4.993, 6.314, 11.396], [7.315, 4.375, 11.663], [7.876, 1.547, 9.819], [8.922, 4.282, 12.099], [7.969, 9.755, 14.166], [5.027, 10.358, 12.075], [4.914, 1.213, 11.182], [9.157, 6.773, 21.808], [8.386, 7.299, 17.111], [7.408, 9.525, 23.582], [5.66, 8.236, 23.202], [5.256, 2.853, 19.371], [2.162, 4.253, 21.619], [4.712, 1.334, 17.338], [3.912, 1.843, 23.641], [0.936, 7.997, 18.756], [4.743, 4.387, 14.188], [7.233, 4.291, 17.79], [9.164, 2.994, 23.206], [0.409, 0.409, 22.108], [5.666, 4.244, 21.622], [0.413, 1.843, 23.635], [10.326, 3.124, 15.013], [2.542, 9.523, 17.394], [7.478, 0.468, 20.062], [9.158, 8.237, 23.201], [8.896, 2.676, 13.843], [3.905, 9.527, 23.576], [7.409, 7.085, 23.629], [7.544, 5.404, 20.039], [9.866, 4.98, 17.251], [3.962, 5.572, 19.956], [9.565, 10.185, 17.548], [7.409, 5.654, 22.102], [5.725, 0.873, 19.114], [6.124, 6.248, 15.82], [3.708, 0.481, 19.835], [9.14, 0.891, 18.997], [0.48, 0.334, 19.902], [4.183, 5.45, 15.773], [3.907, 7.087, 23.628], [3.91, 4.282, 23.574], [2.142, 6.325, 19.107], [6.266, 2.694, 16.628], [0.405, 9.528, 23.573], [3.908, 5.656, 22.102], [5.247, 7.998, 19.922], [5.818, 6.762, 18.558], [7.414, 1.841, 23.643], [3.91, 0.409, 22.114], [0.411, 4.284, 23.57], [8.04, 5.5, 16.214], [5.663, 9.495, 21.624], [2.16, 6.775, 21.804], [5.664, 2.991, 23.209], [2.162, 1.523, 21.82], [7.29, 1.482, 17.795], [5.659, 6.769, 21.812], [4.268, 8.802, 16.02], [2.157, 9.499, 21.618], [9.162, 4.248, 21.619], [2.162, 2.995, 23.204], [5.663, 1.52, 21.827], [2.021, 9.624, 19.428], [2.033, 4.559, 18.145], [9.16, 1.524, 21.822], [7.411, 0.406, 22.115], [0.378, 5.617, 19.947], [5.772, 9.379, 18.65], [2.128, 2.21, 16.708], [2.158, 8.239, 23.198], [3.342, 8.067, 19.745], [5.804, 4.787, 19.255], [0.409, 5.658, 22.097], [7.414, 4.281, 23.577], [9.154, 9.498, 21.622], [1.036, 3.92, 16.359], [9.29, 4.623, 19.224], [0.41, 7.088, 23.624], [0.82, 9.14, 12.532], [7.65, 3.5, 15.314], [1.823, 0.738, 12.781], [9.259, 7.311, 13.879], [8.582, 0.742, 13.918], [10.215, 8.402, 16.845], [9.185, 8.6, 14.487], [7.006, 9.755, 15.418], [1.491, 10.008, 13.37], [0.064, 2.279, 12.379], [3.384, 0.51, 15.712], [1.831, 9.799, 14.644], [6.364, 8.274, 16.783], [3.189, 2.734, 18.538], [3.064, 7.082, 17.17], [1.073, 1.471, 11.913], [3.284, 8.424, 16.871], [9.013, 6.218, 14.616], [2.256, 5.063, 15.392], [9.728, 2.765, 18.973]]}, "structure_after_r2SCAN": {"cell_angstrom": [10.5, 10.5, 29.0], "elements": "O O Si O Si O O O O O Si Si O O O O O O O Si O O Si O O O O O Si O O O O Si O Si O Si O O Si O O O Si O O O Si O Si Si Si Si Si O O O O O O O O O Si Si Si Si O Si O Si O O O Hf O O O O O O O Hf Hf O O O O O Hf Hf O O O O O O Hf Hf O O Hf O Hf O O Hf Hf O Hf Hf O O Hf O Hf O O Hf O O O O O O Hf O Hf O O Hf O O O Hf O Hf Hf O O Hf Hf O O O O B O Y O O B O Y O Y Y O B B O O O", "tags": "11101100100001111100010011001010101110101001101101000000001100000111111121221212111222211121221111211111122112211222122221212222112211121122211211111111111111111111", "positions_angstrom": [[0.987, 4.34, 11.773], [10.294, 4.067, 9.578], [2.287, 0.526, 9.589], [2.556, 7.418, 8.826], [10.14, 3.487, 11.132], [5.265, 1.794, 14.601], [2.048, 0.667, 8.0], [3.734, 3.728, 6.066], [1.793, 9.535, 9.914], [0.396, 8.59, 7.782], [4.088, 7.032, 8.476], [5.14, 9.681, 6.947], [4.251, 5.845, 7.389], [3.832, 0.838, 9.954], [6.326, 8.872, 10.261], [6.747, 3.159, 12.679], [0.108, 7.632, 10.16], [1.736, 6.815, 11.912], [7.866, 5.01, 7.677], [4.957, 4.532, 6.75], [5.914, 10.472, 8.149], [8.233, -0.011, 9.452], [1.022, 4.642, 8.64], [4.654, 8.32, 7.686], [6.379, 1.475, 10.483], [7.254, 8.988, 12.698], [7.579, 8.41, 7.978], [7.849, 2.363, 8.416], [5.23, 2.891, 13.396], [9.134, 9.117, 5.905], [4.656, 3.884, 16.98], [1.551, 3.405, 7.728], [7.116, 4.194, 10.067], [1.189, 8.236, 9.13], [9.582, 7.034, 12.442], [0.384, 7.69, 11.764], [4.935, 7.711, 12.149], [7.139, 3.821, 8.496], [3.71, 5.293, 11.722], [9.204, 5.132, 5.534], [2.13, 5.353, 11.3], [6.347, 9.361, 5.872], [3.873, 10.435, 6.274], [2.157, 5.142, 9.671], [5.91, 8.967, 11.819], [7.524, 7.031, 5.791], [6.37, 5.641, 11.933], [1.412, 1.516, 10.563], [2.306, 0.413, 6.416], [4.416, 2.32, 12.098], [7.704, 5.474, 6.128], [7.001, 9.549, 8.972], [0.225, 5.644, 5.922], [2.143, 3.384, 6.186], [7.676, 8.526, 6.352], [5.615, 3.677, 7.967], [6.231, 4.824, 5.722], [2.024, 1.841, 5.682], [4.913, 6.565, 9.787], [8.947, 2.226, 10.754], [0.423, 7.21, 5.466], [0.58, 5.734, 7.515], [1.295, 9.807, 5.75], [1.266, 4.502, 5.357], [0.193, 8.676, 6.19], [4.959, 6.275, 11.387], [7.283, 4.342, 11.647], [7.883, 1.526, 9.806], [8.886, 4.239, 12.083], [7.962, 9.582, 14.044], [5.054, 10.32, 12.062], [4.924, 1.133, 11.105], [9.12, 6.445, 21.546], [8.316, 7.071, 16.908], [7.371, 9.198, 23.32], [5.623, 7.909, 22.94], [5.249, 2.556, 19.099], [2.125, 3.925, 21.357], [4.674, 1.058, 17.099], [3.874, 1.515, 23.379], [0.923, 7.712, 18.514], [4.674, 4.235, 14.044], [7.221, 4.011, 17.582], [9.127, 2.666, 22.944], [0.372, 0.081, 21.846], [5.628, 3.917, 21.36], [0.376, 1.515, 23.373], [10.232, 2.853, 14.912], [2.558, 9.266, 17.179], [7.454, 0.138, 19.799], [9.121, 7.91, 22.939], [8.847, 2.479, 13.69], [3.868, 9.199, 23.314], [7.372, 6.757, 23.367], [7.506, 5.133, 19.79], [9.834, 4.763, 17.044], [3.913, 5.248, 19.707], [9.575, 9.946, 17.27], [7.372, 5.326, 21.84], [5.707, 0.582, 18.868], [6.088, 5.999, 15.617], [3.68, 0.196, 19.597], [9.112, 0.606, 18.736], [0.442, 0.027, 19.652], [4.12, 5.254, 15.65], [3.87, 6.759, 23.366], [3.872, 3.954, 23.312], [2.103, 6.045, 18.907], [6.226, 2.439, 16.435], [0.368, 9.2, 23.311], [3.871, 5.328, 21.84], [5.237, 7.708, 19.663], [5.754, 6.462, 18.296], [7.376, 1.513, 23.381], [3.873, 0.081, 21.852], [0.374, 3.956, 23.308], [7.984, 5.263, 16.03], [5.626, 9.168, 21.362], [2.123, 6.447, 21.542], [5.627, 2.663, 22.947], [2.125, 1.195, 21.558], [7.267, 1.205, 17.566], [5.622, 6.441, 21.55], [4.216, 8.541, 15.726], [2.12, 9.171, 21.356], [9.125, 3.92, 21.357], [2.125, 2.667, 22.942], [5.626, 1.192, 21.565], [2.002, 9.336, 19.188], [2.005, 4.29, 17.932], [9.123, 1.196, 21.56], [7.374, 0.078, 21.853], [0.337, 5.323, 19.704], [5.711, 9.093, 18.386], [2.109, 1.96, 16.485], [2.121, 7.911, 22.936], [3.336, 7.775, 19.524], [5.766, 4.5, 19.019], [0.372, 5.33, 21.835], [7.377, 3.954, 23.315], [9.116, 9.17, 21.36], [1.006, 3.674, 16.175], [9.243, 4.33, 18.986], [0.373, 6.76, 23.362], [0.6, 9.134, 12.426], [7.592, 3.28, 15.128], [1.761, 0.634, 12.817], [9.199, 7.109, 13.742], [8.6, 0.543, 13.756], [10.182, 8.132, 16.615], [9.116, 8.381, 14.381], [6.963, 9.61, 15.264], [1.322, 9.889, 13.322], [0.108, 2.26, 12.32], [3.324, 0.288, 15.483], [1.638, 9.561, 14.575], [6.317, 8.033, 16.526], [3.164, 2.456, 18.319], [3.061, 6.834, 16.944], [1.111, 1.428, 11.908], [3.264, 8.18, 16.621], [9.0, 5.994, 14.456], [2.208, 4.812, 15.198], [9.704, 2.479, 18.699]]}, "run_times": ["melt and quench of 2 cells with the learned potential PET-MAD, 64 runs (164 atoms): 2,114 to 5,485 s each on 4 vCPUs (AMD EPYC, Intel Xeon).", "r²SCAN relaxation, 128 runs (164 atoms): 118 to 1,173 s each on 16 vCPUs (AMD EPYC, Intel Xeon).", "HSE06 single point, 4 runs (164 atoms): 602 to 1,145 s each on 16 vCPUs (Intel Xeon)."]}